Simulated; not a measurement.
{"formula": "RbMnPuBr6", "space_group": "P-31c", "property": "electric field gradients and quadrupole couplings", "method": {"name": "r²SCAN+U (U = 1.7 eV on Mn and 1 eV on Pu)", "program": "dft", "known_error": "In our tests on 74 crystals, none a known magnet or with a U, 83 quadrupole couplings lay typically 10% from the measured ones, but small ones can be far off, and in four salts with nearly degenerate d orbitals Fe's Mössbauer splittings were mostly 1.6 to 3 times too large."}, "notes": ["The gradients are for atoms at rest. Vzz is the tensor's principal value of largest size. A coupling is the size of eQVzz/h, for the isotope's tabulated quadrupole moment Q (Stone, IAEA, INDC(NDS)-0833, 2021).", "Spin–orbit coupling is left out, which can move the gradients at and beside Pu. In our tests it moved some heavy elements' by next to nothing, and Bi's in Bi₂Se₃ by over half.", "The remaining notes are on the crystal's structure and ground state.", "In our tests on five chlorides and bromides, the gap in r²SCAN with a U was up to 1.5 eV too narrow.", "With spin–orbit coupling a gap in r²SCAN+U is usually too narrow, so it needn't be nearer the real one than the gap without.", "r²SCAN+U can choose the wrong magnetic order, or give one to a crystal that really has none."], "caution": "The crystal's structure or ground state is in some doubt; see the notes after the results.", "structure": {"cell": {"a": 7.265, "c": 15.044}, "sites": [["Rb", "2b", 0, 0, 0], ["Mn", "2c", "1/3", "2/3", 0.25], ["Pu", "2d", "2/3", "1/3", 0.25], ["Br", "12i", 0.0184, 0.3776, 0.1441]], "relaxed_in": "r²SCAN+U (U = 1.7 eV on Mn and 1 eV on Pu)", "starting_structure": "a calculated one from the Alexandria database"}, "values": {"sites": {"Rb": {"Vzz_1e21_V_per_m2": -1.46, "asymmetry": 0.14, "isotope": "87Rb", "quadrupole_coupling_size_MHz": 4.73, "highest_NQR_line_MHz": 2.37}, "Mn": {"Vzz_1e21_V_per_m2": -0.32, "asymmetry": 0.56, "isotope": "55Mn", "quadrupole_coupling_size_MHz": 2.56, "highest_NQR_line_MHz": 0.73}, "Pu": {"Vzz_1e21_V_per_m2": null}, "Br": {"Vzz_1e21_V_per_m2": -11.4, "asymmetry": 0.4, "isotope": "79Br", "quadrupole_coupling_size_MHz": 84.9, "highest_NQR_line_MHz": 43.6}}}, "ground_state": {"method": "r²SCAN+U", "program": "dft", "energy_above_hull_meV_per_atom": 20, "magnetic_order": "antiferromagnetic"}, "notes_on_the_results": {"notes": ["In 10²¹ V/m², Vzz comes out as +9.29 (asymmetry 0.38) at Pu. That isn't given as a value, since the f shell may be partly filled, and this calculation can't be relied on for which of its orbitals are filled.", "By Löwdin's projections, Br's p orbital along the axis of Vzz holds 1.89 electrons, and the two across it 1.80 each on average. These counts move charge from anions to cations, so they compare only between sites with like neighbours, and to about 0.03 electron. In our tests an imbalance of under 0.2 electron followed the gradient poorly.", "The gradients are those of the magnetic state, whose order, uneven filling of the orbitals or slight distortion can give a site a gradient or an asymmetry that the structure's symmetry forbids. Where it makes a site's atoms differ, the largest is given. Vzz runs from −11.4 to −10.2 at Br. An NQR line leaves out the hyperfine field of that order, which would split it.", "The remaining notes are on the crystal's structure and ground state.", "The ground state's moments on plutonium are the spins alone, without the orbital moments that spin–orbit coupling brings. The real moments on plutonium, and their order, may be quite different, or they may vanish.", "An order of the f orbitals shifts atoms by up to 0.02 Å, which is averaged out in the structure that is given.", "The electrons with a U may settle in several states, and this is the lowest that a search found in this cell."]}, "run_times": {"this_property": ["r²SCAN+U single point with electric field gradients (18 atoms, 60 k-points, spin-polarised): 65 s on 16 vCPUs (Intel Xeon).", "r²SCAN+U single point (18 atoms, 60 k-points, spin-polarised): 2.0 min on 16 vCPUs (Intel Xeon).", "Together these used 50 vCPU-minutes."]}}